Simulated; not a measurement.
{"formula": "Co", "space_group": "P6_3/mmc", "property": "the thermal expansion, the Grüneisen parameter, and the volume and bulk modulus when warm", "method": {"name": "quasi-harmonic phonons, starting from the crystal as relaxed in r²SCAN", "program": "The DFT code; the learned potential PET-OMat", "settings": {"functional": "PBEsol", "axes": false}, "run_in": "PBEsol", "by_quantity": ["bulk modulus: PBEsol, Reuss's bound at 300 K, on the crystal relaxed again in that", "Grüneisen parameter: PBEsol, quasi-harmonic to first order, at 300 K, on the crystal relaxed again in that", "heat capacity: PBEsol, quasi-harmonic to first order, at constant pressure, with the electrons' part, if any, at 300 K, on the crystal relaxed again in that", "linear thermal expansion: PBEsol, quasi-harmonic to first order, at 300 K, on the crystal relaxed again in that; a mean over directions", "mean linear thermal expansion: PBEsol, quasi-harmonic to first order, on the crystal relaxed again in that; a mean over directions"], "in_general": "Phonons at a few wavevectors are calculated with the crystal pulled and pushed, after relaxing it in the chosen functional. Grüneisen's relation gives the expansion, at the volume of 0 K. Further anharmonicity and magnetic disorder are left out. For 50 simple crystals at 300 K, PBEsol and r²SCAN were typically 5–10% off measurement, and one time in ten a quarter off (Adachi, 2009; Corruccini and Gniewek, 1961; others). The DFT code gives the forces and stresses. Our own scripts take the compliance and the phonons by finite differences, and sum over the modes. Learned potentials, on structures that they relaxed, usually guide the choice of wavevectors and swelling.", "caveats": ["Learned potentials only chose its wavevectors and screened its stability.", "Here the full approximation takes each frequency as a straight line in the strain. In our test on seven cubic crystals, a fifth to a third of its rise over the first-order value came from that simplification.", "This first-order formula was chosen here over the full quasi-harmonic one because it matched measured expansions better, and this crystal may have been among those compared."]}, "caution": "Some of these results are doubtful; see the notes after them.", "values": {"mean_linear_thermal_expansion_at_300_K_by_PBEsol_in_10⁻⁶/K": 10.3, "mean_linear_thermal_expansion_from_300_to_1000_K_by_PBEsol_in_10⁻⁶/K": 11.1, "mean_Grüneisen_parameter_at_300_K_by_PBEsol": 1.98, "thermal_pressure_coefficient_at_300_K_by_PBEsol_in_MPa/K": 7.38, "Reuss_bulk_modulus_at_300_K_by_PBEsol_in_GPa": "233.3 (and 243.8 at 0 K without vibrations)", "heat_capacity_at_constant_pressure_at_300_K_by_PBEsol_in_J/(K·mol_of_atoms)": 23.8, "volume_at_300_K_with_vibrations_by_PBEsol_in_Å³_per_atom": "10.49 (and 10.37 without them)", "mean_linear_thermal_expansion_at_300_K_in_the_full_quasi-harmonic_approximation_by_PBEsol_in_10⁻⁶/K": 10.9, "share_of_the_positive_part_of_the_expansion_at_300_K_that_modes_with_a_negative_Grüneisen_parameter_cancel_by_PBEsol_in_%": 0}, "structure": {"cell": {"a": 2.471, "c": 4.018}, "sites": [["Co", "2c", "1/3", "2/3", 0.25]], "relaxed_in": "r²SCAN", "starting_structure": "a measured one from the Crystallography Open Database"}, "notes_on_the_results": {"notes": ["Thermal expansion, quasi-harmonic to first order, in the DFT code with PBEsol, after relaxing the crystal again in that method, to 10.37 Å³ per atom. Its largest moment there is 1.64 μB, where r²SCAN gave 1.89. The phonons are frozen waves at 14 special wavevectors, in supercells of up to 12 atoms, with the crystal pulled and pushed by up to 0.8%. As a check, a set that samples the zone more coarsely (4 special wavevectors, in supercells of up to 8 atoms) gives a mean coefficient of 10.2 × 10⁻⁶/K and a mean Grüneisen parameter of 1.96. Both sets were chosen by the learned potential PET-OMat, which gives 20.7 × 10⁻⁶/K for the mean coefficient, on a structure that the potential relaxed and DFT didn't.", "At 300 K the mean linear coefficient is 10.3 × 10⁻⁶/K. The mean coefficient is 5.3 at 100 K, 9.2 at 200 K, 10.8 at 400 K, 11.0 at 500 K, 11.3 at 700 K, 11.4 at 1000 K and 11.6 at 1300 K, and averages 11.1 from 300 to 1000 K. The modes and the stiffness are kept as at 0 K, so a real crystal's coefficient usually rises further when hot.", "At 300 K the coefficient is the mean Grüneisen parameter, 1.98, times the heat capacity, 3.72 J/(K cm³), over three times the bulk modulus, 238.8 GPa by Reuss's bound, all at the volume that zero-point motion gives at 0 K. The first two multiply to the thermal pressure coefficient, by which the pressure rises at fixed volume: 7.38 MPa/K. The full quasi-harmonic approximation, which lets the crystal soften as it swells, gives 10.9 × 10⁻⁶/K, which is no surer. Here the full approximation takes each frequency as a straight line in the strain. In our test on seven cubic crystals, a fifth to a third of its rise over the first-order value came from that simplification.", "The lowest third of the modes, at 153 cm⁻¹ on average, have a Grüneisen parameter of 1.81, and add 3.2 × 10⁻⁶/K to the mean coefficient. For the middle third (215 cm⁻¹) those are 2.03 and 3.4, and for the highest (275 cm⁻¹) 2.24 and 3.6. In the coarser set of wavevectors the parameters differ from these by up to 0.04, and the frequencies by up to 3%. The electrons add 0.1 × 10⁻⁶/K to the mean coefficient. No mode at these wavevectors has a negative Grüneisen parameter.", "Zero-point motion changes the static crystal's volume by +0.53%, and warming to 300 K by a further +0.58%, which makes 10.49 Å³ per atom. That takes the bulk modulus from the static crystal's 243.8 GPa to 233.3. The heat capacity at 300 K is 23.4 J/(K·mol of atoms) at constant volume, and 23.8 at constant pressure. Of each, 0.6 is the electrons'.", "The calculated modes' frequencies follow, in cm⁻¹ at the volume of 0 K, with each one's Grüneisen parameter under an even pressure in brackets. At q = (0, 0, 1/6), which stands for 1.9% of the zone: 2 × 46 (1.61), 95 (1.96), 2 × 154 (1.93), 276 (2.70). At A, which stands for 0.9% of the zone: 4 × 114 (1.70), 2 × 241 (2.09). At q = (1/6, 0, 1/6), which stands for 11.1% of the zone: 98 (1.60), 103 (1.69), 174 (1.99), 176 (2.01), 207 (2.00), 268 (2.61). At q = (1/6, 0, 1/2), which stands for 5.6% of the zone: 2 × 146 (1.79), 2 × 171 (1.81), 2 × 248 (2.18). At q = (1/3, 0, 1/6), which stands for 11.1% of the zone: 148 (1.64), 152 (1.71), 204 (2.11), 241 (2.17), 262 (2.17), 282 (2.28). At q = (1/3, 0, 1/2), which stands for 5.6% of the zone: 2 × 184 (1.85), 2 × 189 (1.96), 2 × 288 (2.29). At q = (1/2, 0, 1/6), which stands for 5.6% of the zone: 153 (1.62), 175 (1.78), 215 (2.10), 236 (2.01), 286 (2.17), 294 (2.26). At L, which stands for 2.8% of the zone: 2 × 185 (2.08), 2 × 194 (1.91), 2 × 302 (2.34). At q = (1/6, 1/6, 1/6), which stands for 11.1% of the zone: 135 (1.69), 156 (1.81), 208 (2.01), 236 (2.14), 243 (2.17), 267 (2.37). At q = (1/6, 1/6, 1/2), which stands for 5.6% of the zone: 2 × 175 (1.79), 2 × 200 (1.99), 2 × 273 (2.27). At q = (1/3, 1/6, 1/6), which stands for 22.2% of the zone: 171 (1.78), 196 (1.90), 224 (2.00), 244 (2.12), 276 (2.16), 288 (2.21). At q = (1/3, 1/6, 1/2), which stands for 11.1% of the zone: 2 × 171 (2.01), 2 × 228 (2.07), 2 × 293 (2.29). At q = (1/3, 1/3, 1/6), which stands for 3.7% of the zone: 2 × 202 (1.84), 240 (2.18), 2 × 275 (2.01), 280 (2.29). At H, which stands for 1.9% of the zone: 2 × 159 (2.14), 2 × 263 (2.19), 2 × 289 (2.17). Here q is in the reciprocal axes of the conventional cell.", "In DFT the crystal is stable at the wavevectors that were calculated, near the volume that zero-point motion gives it, and hasn't been tested elsewhere. The electrons are smeared by 0.25 eV, which can hide an instability that comes from states near the Fermi level. The crystal is stable throughout the zone in the learned potential PET-OMat, on a structure that the potential relaxed and DFT didn't. Left out are defects, melting and other changes of phase, and any anharmonicity beyond the modes' shift with strain. The spins keep their order at 0 K, so what its loss does to the volume, which makes Invar and other magnets shrink, is left out too. In our test the first-order coefficient in plain PBEsol was 12% too low for Ti, and 14% for Cu."], "on_the_method": {"caveats": ["The crystal is stable throughout the zone in the learned potential PET-OMat, on a structure that the potential relaxed and DFT didn't. Left out are defects, melting and other changes of phase, and any anharmonicity beyond the modes' shift with strain. The spins keep their order at 0 K, so what its loss does to the volume, which makes Invar and other magnets shrink, is left out too. In our test the first-order coefficient in plain PBEsol was 12% too low for Ti, and 14% for Cu."]}}, "run_times": {"this_calculation": ["PBEsol single point, 25 runs (spin-polarised): from 2 s (2 atoms, 486 k-points) to 56 s (8 atoms, 392 k-points) on 4 vCPUs, summing to 12 min.", "PBEsol single point, 36 runs (12 atoms, spin-polarised): from 12 s (210 k-points) to 46 s (240 k-points, 539 eV cutoff) on 16 vCPUs, summing to 14 min.", "PBEsol relaxation, 2 runs (2 atoms, spin-polarised, 6 steps): 12 s (12,393 k-points) and 14 s (5,200 k-points) on 4 vCPUs.", "The learned potential PET-OMat, relaxation, and quasi-harmonic phonons in supercells (2-atom unit cell): 10 s on 4 vCPUs (Intel Xeon).", "Together these used 4.5 vCPU-hours."]}}